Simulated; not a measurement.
{"formula": "KPbCu2Br6", "space_group": "P1", "property": "band gap", "method": {"name": "HSE06, without phonons or spin–orbit coupling", "program": "dft", "known_error": "In our tests on 44 magnetic insulators of 3d metals, HSE06 missed the measured gap, mostly an edge of absorption, by 0.7 eV on average, and was usually too wide."}, "notes": ["The least direct gap is taken within one spin.", "Spin–orbit coupling, which is left out, may narrow or close this gap.", "In our tests on 186 insulators with lead, it took 0.3 eV off the gap in the median, and up to 1.4.", "HSE06's band edges were sought on its k-mesh, at points where the ground state's bands lie at or near their edges, and where its own levels pointed to a narrower gap. So a place that symmetry doesn't fix is usually taken from those bands, and is only rough.", "HSE06 with spin–orbit coupling isn't set up here for magnets.", "Coordinates of k are in the reciprocal axes of the conventional cell.", "The remaining notes are on the crystal's structure and ground state.", "r²SCAN binds monovalent Cu in halides too weakly against divalent Cu and the metal, by 0.3 to 0.5 eV for each Cu atom in our tests against measurement. So it makes the real CuCl, CuBr and CuI unstable, and halides with less Cu too stable.", "Without a U, r²SCAN+rVV10 can turn an insulating oxide or halide with moments into a metal.", "r²SCAN+rVV10 can give a metal moments that are too large, or that the real one lacks, and can choose the wrong order."], "caution": "The crystal's structure or ground state is in some doubt; see the notes after the results.", "structure": {"cell": {"a": 7.14, "b": 6.993, "c": 7.408, "alpha": 90.76, "beta": 119.78, "gamma": 118.54}, "sites": [["K", "1a", 0, 0, 0], ["Pb", "1a", -0.0068, 0.5248, 0.4395], ["Cu", "1a", 0.4816, 0.2386, 0.7323], ["Cu", "1a", 0.4934, 0.7407, 0.241], ["Br", "1a", 0.3937, 0.4827, 0.8676], ["Br", "1a", -0.0004, 0.5212, 0.0405], ["Br", "1a", 0.5298, 0.9688, 0.5795], ["Br", "1a", 0.5059, 0.0415, 0.0633], ["Br", "1a", 0.5201, 0.4578, 0.4382], ["Br", "1a", 0.9762, 0.944, 0.4356]], "relaxed_in": "r²SCAN+rVV10", "starting_structure": "a calculated one from the Alexandria database"}, "values": {"band_gap_eV": 0.1, "gap_type": "indirect", "valence_top_at": "Γ", "conduction_bottom_at": "zone-boundary point k = (0, 0.5, 0)", "least_direct_gap_eV": 0.27, "least_direct_gap_at": "near k = (0.22, 0.23, −0.25)", "band_gap_with_spin_orbit_eV": null, "sizes_of_the_largest_moments_within_atomic_spheres_μB": {"Cu": 0.43}}, "ground_state": {"method": "r²SCAN+rVV10", "program": "dft", "energy_above_hull_meV_per_atom": 45, "band_gap_eV": 0.0, "band_gap_with_spin_orbit_eV": 0.0, "magnetic_order": "ferromagnetic"}, "notes_on_the_results": {"notes": ["Both edges belong to the minority spin.", "The remaining notes are on the crystal's structure and ground state.", "The crystal's relaxation moved far from the starting structure."]}, "run_times": {"this_property": ["HSE06 single point with band energies, 5 runs (10 atoms, 60 k-points, spin-polarised): from 50 s to 4.3 min (both of those: bands at 15 k-points) on 16 vCPUs, summing to 9.6 min.", "PBEsol+U single point (10 atoms, 12 k-points, spin-polarised): 7 s on 4 vCPUs (Intel Xeon).", "HSE06 single point (10 atoms, 60 k-points, spin-polarised): 48 s on 16 vCPUs (Intel Xeon).", "Together these used 2.8 vCPU-hours."]}}